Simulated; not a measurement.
{"material": "Cu₃Au(111) on Pt₂Si(100) (ThH₂ structure)", "family": "metal films on silicides and a germanide", "design": {"metal": "Cu3Au(111)", "substrate": "Pt2Si(100)"}, "interface": "Cu₃Au(111) on Pt₂Si(100) (ThH₂ structure)", "metal_structure": "L1₂", "model": "A clean film on a clean face, at 0 K. It is strained to a common cell with at least six of its atoms to a layer, and never to a smaller one or a multiple of that, even where the two lattices match, so it usually meets the face at many different sites. The work of adhesion is the work to part them, or twice the metal's surface energy if that is less. The contact angle follows from it by the Young–Dupré equation.", "method": "r²SCAN+rVV10 with PAW at 450 eV, in the DFT code. The learned potential PET-MAD searched for the face's reconstruction and the film's placing, and DFT relaxed the lowest that it found, with the ceramic's lower half held and the film's outer layers rigid. There is no dipole correction. Each material's crystal and surface energy, and an insulator's band edges, were calculated once beforehand, and aren't among this design's timed runs.", "check_against_measurements": {"summary": "No measurement of wetting was found for these crystals, so the values are unchecked. On insulating oxides and halides, the same method's changes were 0.73 J/m² off, against 0.84 for predicting none.", "properties": {}}, "warnings": ["To fit the cell, the film is strained by over 7% in one direction, far more than a thick film would hold. The work to part is that strained film's, while the metal's surface energy, which sets the contact angle and caps the work of adhesion, is the unstrained one.", "The film is perfectly ordered, and none of its elements is let gather at a face. Its contact angle is only formal."], "work_of_adhesion_J_per_m2": 2.98, "work_to_part_J_per_m2": 2.98, "work_to_part_before_sides_relax_J_per_m2": 3.27, "work_to_part_by_PET_MAD_J_per_m2": 2.41, "given_back_as_sides_relax_J_per_m2": {"film": 0.19, "ceramic": 0.1}, "contact_angle_degrees": 34, "metal_surface_energy_J_per_m2": 1.63, "ceramic_surface_energy_mean_of_both_faces_J_per_m2": 2.01, "first_layer_above_highest_ceramic_atom_angstrom": 2.08, "first_layer_to_nearest_ceramic_atom": {"Au–Pt": {"least_angstrom": 2.7, "mean_angstrom": 2.75, "film_atoms": 6, "film_atoms_near_the_least": 6, "near_means_within_angstrom": 0.35}, "Au–Si": {"least_angstrom": 2.51, "mean_angstrom": 2.95, "film_atoms": 6, "film_atoms_near_the_least": 3, "near_means_within_angstrom": 0.35}, "Cu–Pt": {"least_angstrom": 2.56, "mean_angstrom": 2.64, "film_atoms": 18, "film_atoms_near_the_least": 18, "near_means_within_angstrom": 0.35}, "Cu–Si": {"least_angstrom": 2.4, "mean_angstrom": 3.03, "film_atoms": 18, "film_atoms_near_the_least": 9, "near_means_within_angstrom": 0.35}}, "in_the_top_angstrom_of_a_cell_of_the_bare_face": "1 Si and 2 Pt", "area_angstrom2": 140.1, "film_principal_strains": [0.0693, -0.0871], "angle_as_laid_between_film_shortest_in_plane_bond_and_face_shortest_repeat_degrees": 20.7, "k_mesh": [3, 2, 1], "crystals": ["Pt₂Si is indexed in I4/mmm, with a = 3.935 Å, c = 5.933 Å, as DFT relaxed it. It started from the Crystallography Open Database's entry 1539010, which PET-MAD relaxed first.", "Cu₃Au is indexed in Pm-3m, with a = 3.716 Å, as DFT relaxed it. It started from the Crystallography Open Database's entry 9013496, which PET-MAD relaxed first."], "structure_relaxed_by_PET_MAD": {"cell_angstrom": [[7.869, 5.933, 0.0], [-7.869, 11.866, 0.0], [0.0, 0.0, 27.692]], "elements": ["Pt", "Pt", "Pt", "Pt", "Pt", "Pt", "Pt", "Pt", "Pt", "Pt", "Pt", "Pt", "Si", "Si", "Si", "Si", "Si", "Si", "Pt", "Pt", "Pt", "Pt", "Pt", "Pt", "Pt", "Pt", "Pt", "Pt", "Pt", "Pt", "Si", "Si", "Si", "Si", "Si", "Si", "Pt", "Pt", "Pt", "Pt", "Pt", "Pt", "Pt", "Pt", "Pt", "Pt", "Pt", "Pt", "Si", "Si", "Si", "Si", "Si", "Si", "Pt", "Pt", "Pt", "Pt", "Pt", "Pt", "Pt", "Pt", "Pt", "Pt", "Pt", "Pt", "Si", "Si", "Si", "Si", "Si", "Si", "Pt", "Pt", "Pt", "Pt", "Pt", "Pt", "Pt", "Pt", "Pt", "Pt", "Pt", "Pt", "Si", "Si", "Si", "Si", "Si", "Si", "Cu", "Cu", "Cu", "Cu", "Cu", "Cu", "Cu", "Cu", "Cu", "Cu", "Cu", "Cu", "Cu", "Cu", "Cu", "Cu", "Cu", "Cu", "Au", "Au", "Au", "Au", "Au", "Au", "Cu", "Cu", "Cu", "Cu", "Cu", "Cu", "Cu", "Cu", "Cu", "Cu", "Cu", "Cu", "Cu", "Cu", "Cu", "Cu", "Cu", "Cu", "Au", "Au", "Au", "Au", "Au", "Au", "Cu", "Cu", "Cu", "Cu", "Cu", "Cu", "Cu", "Cu", "Cu", "Cu", "Cu", "Cu", "Cu", "Cu", "Cu", "Cu", "Cu", "Cu", "Au", "Au", "Au", "Au", "Au", "Au", "Cu", "Cu", "Cu", "Cu", "Cu", "Cu", "Cu", "Cu", "Cu", "Cu", "Cu", "Cu", "Cu", "Cu", "Cu", "Cu", "Cu", "Cu", "Au", "Au", "Au", "Au", "Au", "Au"], "positions_angstrom": [[-1.97, 10.481, 5.615], [5.899, 4.548, 5.615], [1.964, 4.548, 5.615], [1.964, 10.481, 5.615], [-5.905, 10.481, 5.615], [-1.97, 4.548, 5.615], [-1.97, 7.312, 5.616], [-1.97, 13.245, 5.616], [-5.905, 13.245, 5.616], [1.964, 7.312, 5.616], [1.964, 13.245, 5.616], [5.899, 7.312, 5.616], [3.931, 11.864, 5.5], [-3.938, 11.864, 5.5], [7.866, 5.931, 5.5], [-0.003, 5.931, 5.5], [-0.003, 11.864, 5.5], [3.931, 5.931, 5.5], [-3.936, 7.428, 7.544], [-3.936, 13.361, 7.544], [-0.002, 1.495, 7.544], [-0.002, 7.428, 7.544], [-0.002, 13.361, 7.544], [3.933, 7.428, 7.544], [-3.936, 10.369, 7.544], [3.933, 4.436, 7.544], [-0.002, 4.436, 7.544], [-0.002, 10.369, 7.544], [-0.002, 16.302, 7.544], [3.933, 10.369, 7.544], [-1.969, 8.898, 7.466], [-1.969, 14.831, 7.466], [1.966, 2.966, 7.466], [1.966, 8.898, 7.466], [1.966, 14.831, 7.466], [5.9, 8.898, 7.466], [-1.967, 10.383, 9.503], [5.902, 4.45, 9.503], [1.967, 4.45, 9.503], [1.967, 10.383, 9.503], [-5.902, 10.383, 9.503], [-1.967, 4.45, 9.503], [-1.967, 7.416, 9.503], [-1.967, 13.349, 9.503], [1.967, 1.483, 9.503], [1.967, 7.416, 9.503], [1.967, 13.349, 9.503], [5.902, 7.416, 9.503], [-3.935, 5.933, 9.503], [-3.935, 11.866, 9.503], [0.0, 0.0, 9.503], [-0.0, 5.933, 9.503], [-0.0, 11.866, 9.503], [3.935, 5.933, 9.503], [-3.938, 7.388, 11.497], [-3.93, 13.36, 11.464], [0.013, 1.52, 11.463], [-0.008, 7.414, 11.482], [0.001, 13.318, 11.477], [3.924, 7.44, 11.491], [-3.947, 10.358, 11.467], [3.952, 4.462, 11.472], [-0.004, 4.453, 11.498], [-0.015, 10.366, 11.5], [0.001, 16.305, 11.462], [3.922, 10.368, 11.484], [-1.984, 8.874, 11.55], [-1.952, 14.832, 11.558], [1.986, 2.99, 11.526], [1.947, 8.895, 11.548], [1.959, 14.813, 11.54], [5.899, 8.912, 11.542], [-2.032, 10.336, 13.487], [5.928, 4.563, 13.476], [2.036, 4.479, 13.509], [1.95, 10.33, 13.546], [-5.908, 10.385, 13.48], [-2.035, 4.438, 13.55], [-1.984, 7.336, 13.544], [-1.96, 13.263, 13.448], [-5.872, 13.427, 13.492], [1.89, 7.408, 13.551], [1.904, 13.299, 13.479], [5.964, 7.454, 13.505], [3.888, 11.835, 13.468], [-3.963, 11.855, 13.434], [7.916, 5.971, 13.393], [-0.018, 5.915, 13.433], [-0.024, 11.814, 13.521], [3.948, 5.974, 13.422], [-1.121, 12.442, 15.777], [-1.858, 17.775, 15.899], [-4.04, 22.089, 15.454], [2.79, 15.431, 15.759], [2.094, 20.737, 15.864], [-7.977, 19.143, 15.5], [1.263, 11.636, 15.724], [0.21, 16.539, 15.434], [-1.886, 20.769, 15.808], [5.208, 14.614, 15.668], [-3.753, 13.598, 15.267], [-5.798, 17.796, 15.854], [0.758, 14.069, 15.676], [0.033, 19.322, 15.346], [-2.133, 23.607, 15.915], [-3.201, 11.088, 15.705], [-3.891, 16.289, 15.332], [-6.065, 20.674, 15.851], [-0.511, 9.895, 15.699], [-1.716, 14.974, 15.814], [-3.89, 19.397, 15.454], [3.409, 12.92, 15.75], [2.205, 18.002, 15.93], [-7.804, 16.349, 15.495], [-2.113, 10.135, 17.841], [-3.679, 15.04, 17.616], [-4.68, 19.989, 17.898], [1.817, 13.095, 17.871], [0.262, 18.01, 17.708], [-0.744, 22.96, 17.924], [0.465, 9.149, 17.972], [-0.719, 13.972, 17.917], [-2.168, 19.177, 17.894], [4.39, 12.128, 18.0], [3.214, 16.944, 17.953], [-6.092, 16.196, 17.891], [-0.126, 11.547, 17.914], [-1.555, 16.394, 17.98], [-2.821, 21.591, 17.862], [3.808, 14.527, 17.902], [-5.489, 13.471, 18.024], [-6.75, 18.612, 17.889], [-1.461, 7.622, 17.791], [-2.809, 12.659, 17.821], [-4.006, 17.527, 17.82], [2.481, 10.581, 17.791], [1.129, 15.616, 17.834], [-0.084, 20.503, 17.803], [0.987, 10.623, 20.047], [-0.325, 15.567, 20.047], [-1.636, 20.511, 20.047], [4.921, 13.589, 20.047], [-4.259, 12.6, 20.047], [-5.571, 17.545, 20.047], [-1.636, 11.612, 20.047], [-2.948, 16.556, 20.047], [-4.259, 21.5, 20.047], [2.298, 14.578, 20.047], [0.987, 19.522, 20.047], [-8.194, 18.533, 20.047], [-0.98, 9.14, 20.047], [-2.292, 14.084, 20.047], [-3.604, 19.028, 20.047], [2.954, 12.106, 20.047], [1.643, 17.05, 20.047], [0.331, 21.994, 20.047], [0.331, 13.095, 20.047], [-0.98, 18.039, 20.047], [-2.292, 22.983, 20.047], [4.266, 16.061, 20.047], [-4.915, 15.072, 20.047], [-6.227, 20.017, 20.047], [-1.199, 12.93, 22.192], [-2.511, 17.874, 22.192], [-3.822, 22.818, 22.192], [2.736, 15.897, 22.192], [1.424, 20.841, 22.192], [-7.757, 19.852, 22.192], [1.424, 11.941, 22.192], [0.112, 16.885, 22.192], [-1.199, 21.83, 22.192], [5.359, 14.908, 22.192], [-3.822, 13.919, 22.192], [-5.134, 18.863, 22.192], [0.768, 14.413, 22.192], [-0.543, 19.357, 22.192], [-1.855, 24.302, 22.192], [-3.166, 11.447, 22.192], [-4.478, 16.391, 22.192], [-5.789, 21.335, 22.192], [-0.543, 10.458, 22.192], [-1.855, 15.402, 22.192], [-3.166, 20.346, 22.192], [3.391, 13.424, 22.192], [2.08, 18.369, 22.192], [-7.101, 17.38, 22.192]]}, "structure_relaxed_by_DFT": {"cell_angstrom": [[7.869, 5.933, 0.0], [-7.869, 11.866, 0.0], [0.0, 0.0, 27.692]], "elements": ["Pt", "Pt", "Pt", "Pt", "Pt", "Pt", "Pt", "Pt", "Pt", "Pt", "Pt", "Pt", "Si", "Si", "Si", "Si", "Si", "Si", "Pt", "Pt", "Pt", "Pt", "Pt", "Pt", "Pt", "Pt", "Pt", "Pt", "Pt", "Pt", "Si", "Si", "Si", "Si", "Si", "Si", "Pt", "Pt", "Pt", "Pt", "Pt", "Pt", "Pt", "Pt", "Pt", "Pt", "Pt", "Pt", "Si", "Si", "Si", "Si", "Si", "Si", "Pt", "Pt", "Pt", "Pt", "Pt", "Pt", "Pt", "Pt", "Pt", "Pt", "Pt", "Pt", "Si", "Si", "Si", "Si", "Si", "Si", "Pt", "Pt", "Pt", "Pt", "Pt", "Pt", "Pt", "Pt", "Pt", "Pt", "Pt", "Pt", "Si", "Si", "Si", "Si", "Si", "Si", "Cu", "Cu", "Cu", "Cu", "Cu", "Cu", "Cu", "Cu", "Cu", "Cu", "Cu", "Cu", "Cu", "Cu", "Cu", "Cu", "Cu", "Cu", "Au", "Au", "Au", "Au", "Au", "Au", "Cu", "Cu", "Cu", "Cu", "Cu", "Cu", "Cu", "Cu", "Cu", "Cu", "Cu", "Cu", "Cu", "Cu", "Cu", "Cu", "Cu", "Cu", "Au", "Au", "Au", "Au", "Au", "Au", "Cu", "Cu", "Cu", "Cu", "Cu", "Cu", "Cu", "Cu", "Cu", "Cu", "Cu", "Cu", "Cu", "Cu", "Cu", "Cu", "Cu", "Cu", "Au", "Au", "Au", "Au", "Au", "Au", "Cu", "Cu", "Cu", "Cu", "Cu", "Cu", "Cu", "Cu", "Cu", "Cu", "Cu", "Cu", "Cu", "Cu", "Cu", "Cu", "Cu", "Cu", "Au", "Au", "Au", "Au", "Au", "Au"], "positions_angstrom": [[-1.97, 10.481, 5.615], [5.899, 4.548, 5.615], [1.964, 4.548, 5.615], [1.964, 10.481, 5.615], [-5.905, 10.481, 5.615], [-1.97, 4.548, 5.615], [-1.97, 7.312, 5.616], [-1.97, 13.245, 5.616], [-5.905, 13.245, 5.616], [1.964, 7.312, 5.616], [1.964, 13.245, 5.616], [5.899, 7.312, 5.616], [3.931, 11.864, 5.5], [-3.938, 11.864, 5.5], [7.866, 5.931, 5.5], [-0.003, 5.931, 5.5], [-0.003, 11.864, 5.5], [3.931, 5.931, 5.5], [-3.936, 7.428, 7.544], [-3.936, 13.361, 7.544], [-0.002, 1.495, 7.544], [-0.002, 7.428, 7.544], [-0.002, 13.361, 7.544], [3.933, 7.428, 7.544], [-3.936, 10.369, 7.544], [3.933, 4.436, 7.544], [-0.002, 4.436, 7.544], [-0.002, 10.369, 7.544], [-0.002, 16.302, 7.544], [3.933, 10.369, 7.544], [-1.969, 8.898, 7.466], [-1.969, 14.831, 7.466], [1.966, 2.966, 7.466], [1.966, 8.898, 7.466], [1.966, 14.831, 7.466], [5.9, 8.898, 7.466], [-1.967, 10.383, 9.503], [5.902, 4.45, 9.503], [1.967, 4.45, 9.503], [1.967, 10.383, 9.503], [-5.902, 10.383, 9.503], [-1.967, 4.45, 9.503], [-1.967, 7.416, 9.503], [-1.967, 13.349, 9.503], [1.967, 1.483, 9.503], [1.967, 7.416, 9.503], [1.967, 13.349, 9.503], [5.902, 7.416, 9.503], [-3.935, 5.933, 9.503], [-3.935, 11.866, 9.503], [0.0, 0.0, 9.503], [0.0, 5.933, 9.503], [0.0, 11.866, 9.503], [3.935, 5.933, 9.503], [-3.944, 7.39, 11.489], [-3.927, 13.381, 11.45], [0.014, 1.535, 11.45], [-0.014, 7.419, 11.478], [-0.004, 13.328, 11.467], [3.926, 7.441, 11.483], [-3.944, 10.349, 11.452], [3.956, 4.466, 11.466], [-0.002, 4.452, 11.486], [-0.018, 10.355, 11.485], [0.007, 16.304, 11.453], [3.916, 10.352, 11.478], [-1.991, 8.862, 11.535], [-1.949, 14.842, 11.549], [1.99, 2.998, 11.508], [1.941, 8.888, 11.528], [1.96, 14.812, 11.538], [5.899, 8.914, 11.517], [-2.029, 10.343, 13.451], [5.931, 4.585, 13.445], [2.037, 4.48, 13.48], [1.951, 10.318, 13.522], [-5.891, 10.416, 13.446], [-2.015, 4.44, 13.514], [-1.988, 7.313, 13.514], [-1.964, 13.266, 13.419], [-5.878, 13.422, 13.459], [1.902, 7.406, 13.519], [1.902, 13.268, 13.446], [5.962, 7.469, 13.478], [3.897, 11.814, 13.436], [-3.954, 11.869, 13.385], [7.912, 5.983, 13.359], [-0.006, 5.913, 13.41], [-0.027, 11.807, 13.475], [3.947, 5.982, 13.408], [-1.115, 12.425, 15.715], [-1.84, 17.764, 15.833], [-4.044, 22.068, 15.382], [2.799, 15.411, 15.685], [2.109, 20.718, 15.799], [-7.978, 19.132, 15.435], [1.282, 11.64, 15.676], [0.198, 16.507, 15.346], [-1.888, 20.789, 15.737], [5.228, 14.61, 15.603], [-3.75, 13.559, 15.245], [-5.794, 17.799, 15.776], [0.754, 14.053, 15.612], [0.039, 19.355, 15.281], [-2.126, 23.569, 15.877], [-3.205, 11.07, 15.649], [-3.885, 16.274, 15.276], [-6.058, 20.642, 15.813], [-0.484, 9.884, 15.62], [-1.724, 14.957, 15.751], [-3.871, 19.385, 15.438], [3.434, 12.91, 15.679], [2.185, 17.971, 15.859], [-7.783, 16.333, 15.46], [-2.092, 10.146, 17.768], [-3.709, 15.034, 17.544], [-4.656, 20.009, 17.852], [1.831, 13.117, 17.791], [0.209, 18.013, 17.596], [-0.71, 22.98, 17.87], [0.462, 9.177, 17.901], [-0.718, 13.98, 17.842], [-2.188, 19.2, 17.807], [4.385, 12.16, 17.931], [3.218, 16.95, 17.876], [-6.105, 16.215, 17.8], [-0.116, 11.565, 17.838], [-1.571, 16.381, 17.911], [-2.814, 21.633, 17.77], [3.819, 14.55, 17.813], [-5.506, 13.453, 17.945], [-6.742, 18.651, 17.789], [-1.451, 7.631, 17.71], [-2.814, 12.668, 17.733], [-4.007, 17.528, 17.741], [2.492, 10.593, 17.716], [1.122, 15.635, 17.736], [-0.087, 20.506, 17.737], [0.982, 10.62, 19.952], [-0.33, 15.564, 19.952], [-1.641, 20.508, 19.952], [4.916, 13.586, 19.952], [-4.264, 12.597, 19.952], [-5.576, 17.541, 19.952], [-1.641, 11.608, 19.952], [-2.953, 16.552, 19.952], [-4.264, 21.497, 19.952], [2.293, 14.575, 19.952], [0.982, 19.519, 19.952], [-8.199, 18.53, 19.952], [-0.986, 9.136, 19.952], [-2.297, 14.08, 19.952], [-3.609, 19.024, 19.952], [2.949, 12.103, 19.952], [1.638, 17.047, 19.952], [0.326, 21.991, 19.952], [0.326, 13.092, 19.952], [-0.986, 18.036, 19.952], [-2.297, 22.98, 19.952], [4.261, 16.058, 19.952], [-4.92, 15.069, 19.952], [-6.232, 20.013, 19.952], [-1.204, 12.927, 22.098], [-2.516, 17.871, 22.098], [-3.827, 22.815, 22.098], [2.731, 15.893, 22.098], [1.419, 20.837, 22.098], [-7.762, 19.849, 22.098], [1.419, 11.938, 22.098], [0.108, 16.882, 22.098], [-1.204, 21.826, 22.098], [5.354, 14.904, 22.098], [-3.827, 13.916, 22.098], [-5.139, 18.86, 22.098], [0.763, 14.41, 22.098], [-0.548, 19.354, 22.098], [-1.86, 24.298, 22.098], [-3.171, 11.444, 22.098], [-4.483, 16.388, 22.098], [-5.794, 21.332, 22.098], [-0.548, 10.455, 22.098], [-1.86, 15.399, 22.098], [-3.171, 20.343, 22.098], [3.386, 13.421, 22.098], [2.075, 18.365, 22.098], [-7.106, 17.376, 22.098]]}, "run_times": ["search of a film's placings with PET-MAD (186 atoms): 197 s on 16 vCPUs (AMD EPYC).", "r²SCAN+rVV10 relaxation of a slab, 5 runs (90 to 186 atoms): 45 to 1,546 s each on 16 vCPUs (AMD EPYC, Intel Xeon)."]}